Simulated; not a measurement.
{"formula": "La2Pd2Pt4Si", "space_group": "I4/mmm", "property": "electric field gradients and quadrupole couplings", "method": {"name": "r²SCAN", "program": "our DFT code", "known_error": "These runs use's own PAW data, which differ from the ground state's."}, "notes": ["The gradients are for atoms at rest. Vzz is the tensor's principal value of largest size. A coupling is the size of eQVzz/h, for the isotope's tabulated quadrupole moment Q (Stone, IAEA, INDC(NDS)-0833, 2021).", "Spin–orbit coupling is left out, which can move the gradients at and beside Pt. In our tests it moved some heavy elements' by next to nothing, and Bi's in Bi₂Se₃ by over half.", "We haven't compared a gradient at Pt with measurement, so the known error doesn't cover it."], "caution": "Some of these results are doubtful; see the notes after them.", "values": {"sites": {"La": {"Vzz_1e21_V_per_m2": -5.09, "asymmetry": 0.0, "isotope": "139La", "quadrupole_coupling_size_MHz": 25.4, "highest_NQR_line_MHz": 5.44}, "Pd": {"Vzz_1e21_V_per_m2": -6.43, "asymmetry": 0.0, "isotope": "105Pd", "quadrupole_coupling_size_MHz": 103, "highest_NQR_line_MHz": 30.8}, "Pt": {"Vzz_1e21_V_per_m2": -16.2, "asymmetry": 0.48, "Vzz_axis": "at right angles to c (towards a neighbouring Si)"}, "Si": {"Vzz_1e21_V_per_m2": 1.89, "asymmetry": 0.0}}}, "structure": {"cell": {"a": 6.228, "c": 8.787}, "sites": [["La", "4d", 0, 0.5, 0.25], ["Pd", "4e", 0, 0, 0.2747], ["Pt", "8h", 0.269, 0.269, 0], ["Si", "2a", 0, 0, 0]], "relaxed_in": "r²SCAN", "starting_structure": "a calculated one from the Alexandria database"}, "ground_state": {"method": "r²SCAN", "program": "our DFT code", "energy_above_hull_meV_per_atom": 51, "magnetic_order": "none"}, "notes_on_the_results": {"notes": ["By Löwdin's projections in our DFT code, Pt's d orbitals hold 9.06 electrons, and dxy + dx²−y² − (dxz + dyz)/2 − dz² is +0.11, with z along the axis of Vzz. These counts move charge from anions to cations, so they compare only between sites with like neighbours, and to about 0.03 electron. A positive imbalance makes Vzz more positive, but uneven p orbitals, which aren't counted, often outweigh it.", "The gradient at Pd and Pt is what is left of large parts that cancel. In our repeats of gradients over 0.3 × 10²¹ V/m² that passed our other checks, our DFT code's and VASP's sizes differed by over a quarter at 3 of 36 sites of Pd.", "At La, Pd and Si, a coarser mesh of k-points may change the gradient by up to a quarter, or by 0.04 × 10²¹ V/m² where it is small."]}, "run_times": {"this_property": ["Our DFT code, r²SCAN single point with electric field gradients (9 atoms, 13×13×13 k-mesh): 3.5 min on 4 vCPUs (Intel Xeon).", "Our DFT code, r²SCAN single point with electric field gradients on a coarser k-mesh as a check (9 atoms, 10×10×10 k-mesh): 72 s on 4 vCPUs (Intel Xeon).", "Our DFT code, r²SCAN single point (9 atoms, 8×8×8 k-mesh): 28 s on 4 vCPUs (AMD EPYC).", "Together these used 21 vCPU-minutes."]}}